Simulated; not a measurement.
{"formula": "Cs3Rb3ZnF8", "space_group": "R-3m", "property": "Bader charges", "method": {"name": "r²SCAN, with Bader's analysis of the density", "program": "our DFT code", "known_error": "In our tests on over 100 crystals, our DFT code's and VASP's mean charges of an element differed by 0.01 e in the median, and by about 0.3 e at most, in perchlorates, where our DFT code's match a calculation with all the electrons."}, "notes": ["A Bader charge is not an oxidation state: in a salt it's usually smaller, and in an alloy it also counts how the atoms share the space.", "Our own script averages the atoms' charges, and gives any maximum of the density on a bond between two like atoms of a non-metal or metalloid to those atoms.", "The remaining notes are on the crystal's structure and ground state.", "The gap of a halide in r²SCAN is typically 25 to 35% too narrow, by our tests."], "structure": {"cell": {"a": 7.873, "c": 20.001}, "sites": [["Cs", "9d", 0.5, 0, 0.5], ["Rb", "9e", 0.5, 0, 0], ["Zn", "3a", 0, 0, 0], ["F", "6c", 0, 0, 0.2568], ["F", "18h", 0.1264, 0.8736, 0.0594]], "relaxed_in": "r²SCAN", "starting_structure": "a calculated one from the Alexandria database"}, "values": {"mean_charges_e": {"Cs": 0.9, "Rb": 0.89, "Zn": 1.49, "F": -0.86}, "mean_basin_volumes_Å3": {"Cs": 34.2, "Rb": 26.0, "Zn": 9.2, "F": 16.7}}, "ground_state": {"method": "r²SCAN", "program": "our DFT code", "energy_above_hull_meV_per_atom": 55, "magnetic_order": "none"}, "notes_on_the_results": {"notes": ["The basins leave out 10% of the cell, where the density is under 0.001 electrons per bohr³."]}, "run_times": {"this_property": ["Our DFT code, r²SCAN single point with Bader charges (15 atoms, 5×5×5 k-mesh): 10 s on 4 vCPUs (AMD EPYC)."]}}